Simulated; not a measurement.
{"formula": "BiNiSc2O6", "space_group": "R3", "property": "refractive index and optical absorption", "method": {"name": "r²SCAN+U by independent particles, moved to HSE06's gap, without excitons, local fields, phonons or spin–orbit coupling", "program": "dft", "known_error": "We have no test on magnets, and in our tests on 54 other crystals with direct gaps over 1.2 eV, it missed the refractive index measured below the gap by 3% on average."}, "notes": ["HSE06 can hold up moments and open a false gap in a compound that is really a metal, as many with one d electron or a mixed valence are.", "The onsets share the error of HSE06's gap. In our tests on 44 magnetic insulators of 3d metals, HSE06 missed the measured gap, mostly an edge of absorption, by 0.7 eV on average, and was usually too wide.", "The remaining notes are on the crystal's structure and ground state.", "In our tests on oxides of divalent Mn or Ni, the gap in r²SCAN with a U was mostly too narrow, by up to 1.8 eV.", "r²SCAN+U can choose the wrong magnetic order, or give one to a crystal that really has none."], "caution": "Some of these results are doubtful; see the notes after them.", "structure": {"cell": {"a": 5.413, "c": 14.401}, "sites": [["Bi", "3a", 0, 0, 0], ["Ni", "3a", 0, 0, 0.4884], ["Sc", "3a", 0, 0, 0.2792], ["Sc", "3a", 0, 0, 0.7883], ["O", "9b", 0.0058, 0.6986, 0.886], ["O", "9b", 0.0279, 0.3, 0.389]], "relaxed_in": "r²SCAN+U (U = 2.4 eV on Ni)", "starting_structure": "a calculated one from the Alexandria database"}, "values": {"refractive_index_at_long_wavelengths": 2.59, "electronic_permittivity": 6.73, "refractive_index_at_589_nm": 2.69, "refractive_index_at_589_nm_by_polarisation": {"across c": 2.87, "along c": 2.28}, "birefringence_at_long_wavelengths": 0.241, "birefringence_at_589_nm": 0.581, "abbe_number": null, "onset_of_direct_absorption_at_1_per_μm_eV": 1.21, "onset_above_band_gap_eV": 0.14, "onset_of_direct_absorption_at_10_per_μm_eV": 1.24, "direct_absorption_at_589_nm_per_μm": 0.2, "efficiency_of_an_ideal_solar_cell_0.5_μm_thick_by_direct_absorption_percent": 15.8}, "ground_state": {"method": "r²SCAN+U", "program": "dft", "energy_above_hull_meV_per_atom": 114, "magnetic_order": "antiferromagnetic"}, "notes_on_the_results": {"notes": ["Every transition is moved up by 0.70 eV, which makes the least direct gap 1.21 eV, as in HSE06. The band gap in HSE06 is 1.07 eV, and without phonons nothing is absorbed between the two.", "The transition across r²SCAN+U's least direct gap is weak: its Kane energy 2|p|²/m is 0.23 eV, as a mean over polarisations (0.00 across c and 0.69 along c). No transition at that point up to 3.0 eV higher has a mean Kane energy of 1 eV. But absorption is strong just above that gap, so the transition across the least direct gap doesn't describe the edge.", "The polarisations' onsets lie close together: their spread, from where one reaches 1 per μm to where all do, is 0.02 eV.", "Up to 8 eV, the mean ε₂, smoothed by 0.1 eV, has 5 peaks, of which the lowest in energy and the most prominent are 9.3 at 1.3 eV, 4.3 at 2.4 eV, 3.3 at 3.0 eV and 6.6 at 7.0 eV.", "Light of 589 nm lies above the direct gap, so the index there is the real part of a complex one, which we haven't tested and which can change fast with the wavelength. The mean index doesn't rise from 656 nm to 486, where it is 2.36 and 2.01, so it has no Abbe number.", "Sunlight (AM1.5G) offers 44.8 mA/cm² above the band gap of 1.07 eV, of which a film 500 nm thick on a mirror, with no reflection at its front, absorbs 22.5 by direct transitions. With only the radiative loss of a perfect absorber with that gap, a film's efficiency would be 15.8%. That is as uncertain as the absorption near the edge.", "The shift exceeds the gap that it corrects, so the strength of the absorption near the edge is uncertain. Where that absorption is strong, the index is uncertain too, even at long wavelengths. In a magnet one shift for all transitions is crude, and those within an ion's own shell, which colour many such crystals, are missing. If p, d or f levels of Bi form a band edge, spin–orbit coupling mixes them, which can brighten a weak or forbidden transition, though not one that parity forbids."]}, "run_times": {"this_property": ["HSE06 single point with band energies (20 atoms, 32 k-points, bands at 2 k-points, spin-polarised): 77 s on 16 vCPUs (AMD EPYC).", "r²SCAN+U single point with independent-particle optics (20 atoms, 400 k-points, 177 bands, k·p interpolation between the k-points, spin-polarised): 2.4 min on 16 vCPUs (AMD EPYC).", "r²SCAN+U single point with independent-particle optics (20 atoms, 400 k-points, 1 k-point for the optics, 56 empty bands, spin-polarised): 2.2 min on 16 vCPUs (AMD EPYC).", "Together these used 94 vCPU-minutes."]}}